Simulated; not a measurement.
{"formula": "VTe2", "space_group": "P-6m2", "property": "band gap", "method": {"name": "HSE06, without phonons or spin–orbit coupling", "program": "dft", "known_error": "In our tests on 44 magnetic insulators of 3d metals, HSE06 missed the measured gap, mostly an edge of absorption, by 0.7 eV on average, and was usually too wide."}, "notes": ["The least direct gap is taken within one spin.", "Spin–orbit coupling, which is left out, may narrow or close this gap.", "In our tests on 257 tellurides, it took 0.2 eV off the gap in the median, and up to 0.6.", "HSE06's band edges were sought on its k-mesh, at points where the ground state's bands lie at or near their edges, and where its own levels pointed to a narrower gap. So a place that symmetry doesn't fix is usually taken from those bands, and is only rough.", "HSE06 can open a false gap in a magnetic chalcogenide, pnictide or intermetallic compound of V, Cr, Fe, Co or Ni that is really a metal, or make a real gap far too wide: in one of our tests three times the measured one.", "HSE06 with spin–orbit coupling isn't set up here for magnets.", "Coordinates of k are in the reciprocal axes of the conventional cell.", "The remaining notes are on the crystal's structure and ground state.", "r²SCAN+rVV10 can give a metal moments that are too large, or that the real one lacks, and can choose the wrong order."], "caution": "The crystal's structure or ground state is in some doubt; see the notes after the results.", "structure": {"cell": {"a": 3.624, "c": 27.428}, "sites": [["V", "1a", 0, 0, 0], ["V", "1d", "1/3", "2/3", 0.5], ["V", "2g", 0, 0, 0.2495], ["Te", "2g", 0, 0, 0.4371], ["Te", "2h", "1/3", "2/3", 0.0628], ["Te", "2i", "2/3", "1/3", 0.1869], ["Te", "2i", "2/3", "1/3", 0.3126]], "relaxed_in": "r²SCAN+rVV10", "starting_structure": "a calculated one from the Open Quantum Materials Database"}, "values": {"band_gap_eV": 0.22, "gap_type": "between opposite spins", "valence_top_at": "near k = (0.06, 0.05, 0)", "conduction_bottom_at": "H", "least_direct_gap_eV": 0.93, "least_direct_gap_at": "K", "band_gap_with_spin_orbit_eV": null}, "ground_state": {"method": "r²SCAN+rVV10", "program": "dft", "energy_above_hull_meV_per_atom": 138, "band_gap_eV": 0.0, "band_gap_with_spin_orbit_eV": 0.0, "magnetic_order": "ferrimagnetic", "kind_of_order_is_decided_in_this_method": false}, "notes_on_the_results": {"notes": ["The valence top is in the spin of the positive moments, and the conduction bottom in the other.", "The remaining notes are on the crystal's structure and ground state.", "The crystal lies 138 meV per atom above another structure of this formula, one built by analogy with a form of MnTe₂, in space group Pa-3.", "Another structure of this formula, one from the Materials Project in space group P-3m1, lies 34 meV per atom below the crystal.", "The magnetic order is undecided, since the lowest states are too close to rank with confidence. Its opposed V moments are equal, as in an antiferromagnet, and it counts as ferrimagnetic only because no symmetry relates their sites.", "The V ions lie on a symmetry axis and, by a rough count from the net moment, may have their d level partly filled, and no run started from a Jahn–Teller distortion that alternates from ion to ion. So r²SCAN+rVV10 could have missed a gap that needs such a distortion, or an order of the orbitals or charges.", "The ground state's bands, in r²SCAN+rVV10, touch or overlap only slightly, and that functional can close a real gap."]}, "run_times": {"this_property": ["HSE06 single point with band energies, 2 runs (12 atoms, 64 k-points, bands at 3 k-points, spin-polarised): 7.5 to 8.7 min each on 16 vCPUs.", "PBEsol+U single point, 5 runs (12 atoms, 16 k-points, spin-polarised): 41 s to 4.0 min each on 4 vCPUs (Intel Xeon), summing to 9.1 min.", "PBEsol+U search for the lowest filling of the orbitals (12 atoms, 16 k-points, spin-polarised, light settings): 12 min on 4 vCPUs (Intel Xeon).", "HSE06 single point (12 atoms, 64 k-points, spin-polarised): 4.0 min on 16 vCPUs (Intel Xeon).", "Together these used 6.8 vCPU-hours."]}}